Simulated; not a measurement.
{"formula": "Hf2AlSi2", "space_group": "Immm", "property": "surface energy and work function", "of": {"face": "(0 1 1)", "terminations": ["Al, with HfSi at 1.31 Å beneath it as cut", "HfSi, with HfSi at 1.91 Å beneath it as cut"]}, "method": {"name": "r²SCAN on a slab", "program": "our DFT code", "known_error": "In our r²SCAN tests, work functions were 0.2 eV too low on average and up to 0.7 (37 faces of 16 crystals), and five elements' mean surface energies within 21% of measurement; compounds' are untested."}, "notes": ["The surface stress is rough: in our test on one face of a metal, it went from 0.8 to 1.9 N/m with the mesh and the thickness.", "The cut breaks 21.8 Hf–Al (2.97 to 3.22 Å), 10.9 Al–Si (2.50 Å), 10.9 Hf–Hf (3.44 Å) and 10.9 Hf–Si (2.77 Å) bonds per nm², for the two new faces together.", "The slab's two sides differ, so its energy and stress are their means, and any pair of numbers is in the order of the terminations.", "The slab is bare and stoichiometric. A learned potential (PET-OMat) chose its cut and starting positions, from which r²SCAN relaxed it, with its middle held. A reconstruction may have been missed, and no other thickness was tried.", "The values leave out spin–orbit coupling."], "values": {"mean_surface_energy_J_per_m2": 1.62, "work_function_eV": [4.43, 3.96], "mean_tensile_surface_stress_averaged_over_directions_N_per_m": 2.1, "outer_atoms_move_out_from_slab_middle_A": [{"Al": -0.05}, {"Hf": -0.2, "Si": 0.13}]}, "structure": {"cell": {"a": 3.844, "b": 5.566, "c": 7.751}, "sites": [["Hf", "4i", 0, 0, 0.2915], ["Al", "2b", 0, 0.5, 0.5], ["Si", "4g", 0, 0.2867, 0]], "relaxed_in": "r²SCAN", "starting_structure": "a calculated one from the Alexandria database", "slab": {"atoms": 20, "thickness_A": 18.1, "surface_cell": {"a": 3.84, "b": 5.14, "gamma": 68.1}}}, "ground_state": {"method": "r²SCAN", "program": "our DFT code", "energy_above_hull_meV_per_atom": 15, "magnetic_order": "none"}, "repeats": [{"of": "a slab", "report": ["VASP repeated this slab, with its atoms where our DFT code left them. Its figures, with our DFT code's in brackets, are: surface energy 1.63 J/m² (1.62 J/m²); surface stress 2.1 N/m (2.1 N/m); work function 4.44 and 3.97 eV (4.43 and 3.96 eV).", "Its runs were for 2 slabs together."]}], "notes_on_the_results": {"notes": ["Another cut of this face gives 1.52 J/m²."]}, "run_times": {"this_property": ["The learned potential PET-OMat, first guess at the structure, which DFT may not use (5 atoms): 6 s on 4 vCPUs (AMD EPYC).", "The learned potential PET-OMat, screening and relaxations of candidate slabs, 3 runs (at most 112 atoms): from 37 s (1 face) to 1.9 min (12 faces) on 16 vCPUs, summing to 3.4 min.", "Our DFT code, r²SCAN relaxation in a fixed cell (30 atoms, 35 k-points, cell with vacuum, 5 steps): 4 s on one H100 GPU.", "Our DFT code, r²SCAN relaxation in a fixed cell, 4 runs (cell with vacuum): from 53 s (20 atoms, 100 k-points, 4 steps) to 82 s (40 atoms, 35 k-points, 6 steps) on 16 vCPUs (Intel Xeon), summing to 4.5 min.", "Our DFT code, r²SCAN single point, 6 runs: from 22 s (5 atoms, 15×15×15 k-mesh) to 4.8 min (40 atoms, 88 k-points, cell with vacuum) on 16 vCPUs, summing to 11 min.", "Our DFT code, r²SCAN single point, 4 runs: from 32 s (5 atoms, 2,541 k-points) to 97 s (10 atoms, 1,320 k-points) on 4 vCPUs, summing to 4.7 min.", "Together these used 5.3 vCPU-hours and 4 s of an H100.", "These runs were for 5 cuts of its faces together."]}}